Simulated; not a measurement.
{"formula": "NiMn2Te2", "space_group": "Ibam", "property": "Bader charges", "method": {"name": "r²SCAN+rVV10, with Bader's analysis of the density", "program": "our DFT code", "known_error": "In our tests on over 100 crystals, our DFT code's and VASP's mean charges of an element differed by 0.01 e in the median, and by about 0.3 e at most, in perchlorates, where our DFT code's match a calculation with all the electrons."}, "notes": ["A Bader charge is not an oxidation state: in a salt it's usually smaller, and in an alloy it also counts how the atoms share the space.", "Our own script averages the atoms' charges, and gives any maximum of the density on a bond between two like atoms of a non-metal or metalloid to those atoms.", "The values leave out spin–orbit coupling.", "The remaining notes are on the crystal's structure and ground state.", "Without a U, the gap in r²SCAN+rVV10 of a compound with moments on an open d shell can be several times too narrow.", "r²SCAN+rVV10 can choose the wrong magnetic order, or give one to a crystal that really has none."], "caution": "The crystal's structure or ground state is in some doubt; see the notes after the results.", "structure": {"cell": {"a": 6.099, "b": 11.679, "c": 5.616}, "sites": [["Ni", "4a", 0, 0, 0.25], ["Mn", "8j", 0.1913, 0.3913, 0], ["Te", "8j", 0.2417, 0.1388, 0]], "relaxed_in": "r²SCAN+rVV10", "starting_structure": "a calculated one from the Alexandria database"}, "values": {"mean_charges_e": {"Ni": -0.22, "Mn": 0.9, "Te": -0.79}, "mean_basin_volumes_Å3": {"Ni": 12.9, "Mn": 13.5, "Te": 30.1}}, "ground_state": {"method": "r²SCAN+rVV10", "program": "our DFT code", "energy_above_hull_meV_per_atom": 94, "magnetic_order": "antiferromagnetic"}, "notes_on_the_results": {"notes": ["The remaining notes are on the crystal's structure and ground state.", "The crystal's relaxation moved far from the starting structure.", "The crystal's strongest bonds, judged by their lengths, formed layers before its relaxation, and now form a three-dimensional network."]}, "run_times": {"this_property": ["Our DFT code, r²SCAN+rVV10 single point with Bader charges (10 atoms, 240 k-points, spin-polarised): 58 s on 16 vCPUs (Intel Xeon)."]}}